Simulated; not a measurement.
{"formula": "HfRhGe", "space_group": "Pnma", "property": "electric field gradients and quadrupole couplings", "method": {"name": "r²SCAN", "program": "dft", "known_error": "In our tests on 74 crystals, 83 quadrupole couplings of various elements lay typically 10% from the measured ones, and within 25% four times in five, though small ones can be far off."}, "notes": ["The gradients are for atoms at rest. Vzz is the tensor's principal value of largest size. A coupling is the size of eQVzz/h, for the isotope's tabulated quadrupole moment Q (Stone, IAEA, INDC(NDS)-0833, 2021).", "Spin–orbit coupling is left out, which can move the gradients at and beside Hf. In our tests it moved some heavy elements' by next to nothing, and Bi's in Bi₂Se₃ by over half."], "caution": "Some of these results are doubtful; see the notes after them.", "structure": {"cell": {"a": 6.544, "b": 3.966, "c": 7.556}, "sites": [["Hf", "4c", 0.024, 0.25, 0.1914], ["Rh", "4c", 0.1467, 0.25, 0.5671], ["Ge", "4c", 0.2637, 0.25, 0.8844]], "relaxed_in": "r²SCAN", "starting_structure": "a calculated one from the Materials Project"}, "values": {"sites": {"Hf": {"Vzz_1e21_V_per_m2": -9.09, "asymmetry": 0.13, "isotope": "177Hf", "quadrupole_coupling_size_MHz": 740, "highest_NQR_line_MHz": 158}, "Rh": {"Vzz_1e21_V_per_m2": -3.47, "asymmetry": 0.79}, "Ge": {"Vzz_1e21_V_per_m2": -0.76, "asymmetry": 0.91, "Vzz_axis": "along b", "isotope": "73Ge", "quadrupole_coupling_size_MHz": 3.59, "highest_NQR_line_MHz": 0.557}}}, "ground_state": {"method": "r²SCAN", "program": "dft", "energy_above_hull_meV_per_atom": 0, "magnetic_order": "none"}, "notes_on_the_results": {"notes": ["By Löwdin's projections, Ge's p orbital along the axis of Vzz holds 1.06 electrons, and the two across it 1.05 each on average. These counts move charge from anions to cations, so they compare only between sites with like neighbours, and to about 0.03 electron. In our tests an imbalance of under 0.2 electron followed the gradient poorly.", "At Hf and Rh, a coarser mesh of k-points may change the gradient by up to a quarter, or by 0.04 × 10²¹ V/m² where it is small.", "Where the asymmetry is near 1, Vzz's sign and axis say little."]}, "run_times": {"this_property": ["r²SCAN single point with electric field gradients (12 atoms, 924 k-points): 22 s on 16 vCPUs (AMD EPYC).", "r²SCAN single point with electric field gradients (12 atoms, 450 k-points): 29 s on 4 vCPUs (AMD EPYC).", "r²SCAN single point (12 atoms, 450 k-points): 43 s on 4 vCPUs (AMD EPYC).", "Together these used 11 vCPU-minutes."]}}